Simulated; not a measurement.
{"formula": "SrRuSn3", "space_group": "I4mm", "property": "Bader charges", "method": {"name": "r²SCAN, with Bader's analysis of the density", "program": "our DFT code", "known_error": "In our tests on over 100 crystals, our DFT code's and VASP's mean charges of an element differed by 0.01 e in the median, and by about 0.3 e at most, in perchlorates, where our DFT code's match a calculation with all the electrons."}, "notes": ["Sites are numbered by element in the order of the structure's list, and are given only where an element's atoms differ by 0.05 e or more.", "A Bader charge is not an oxidation state: in a salt it's usually smaller, and in an alloy it also counts how the atoms share the space.", "Our own script averages the atoms' charges, and gives any maximum of the density on a bond between two like atoms of a non-metal or metalloid to those atoms.", "Electrons between the atoms, as in an electride, count as an atom's unless the density has a maximum there.", "The values leave out spin–orbit coupling."], "values": {"mean_charges_e": {"Sr": 1.4, "Ru": -0.95, "Sn": -0.15}, "charges_of_unlike_sites_e": {"Sn1": -0.38, "Sn2": -0.04}, "mean_basin_volumes_Å3": {"Sr": 20.4, "Ru": 24.4, "Sn": 28.2}}, "structure": {"cell": {"a": 4.833, "c": 11.097}, "sites": [["Sr", "2a", 0, 0, 0], ["Ru", "2a", 0, 0, 0.3418], ["Sn", "2a", 0, 0, 0.5694], ["Sn", "4b", 0, 0.5, 0.2511]], "relaxed_in": "r²SCAN", "starting_structure": "a calculated one from the Alexandria database"}, "ground_state": {"method": "r²SCAN", "program": "our DFT code", "energy_above_hull_meV_per_atom": 50, "magnetic_order": "none"}, "notes_on_the_results": {"notes": ["The remaining notes are on the crystal's structure and ground state.", "Another structure of this formula, one built by analogy with a form of PrRuSn₃, in space group Pm-3n, lies 50 meV per atom below the crystal."]}, "run_times": {"this_property": ["Our DFT code, r²SCAN single point with Bader charges (5 atoms, 800 k-points): 33 s on 4 vCPUs (Intel Xeon)."]}}